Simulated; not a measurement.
{"formula": "Tb4Rh7Sb6", "space_group": "Im-3m", "property": "electric field gradients and quadrupole couplings", "method": {"name": "r²SCAN", "program": "our DFT code", "known_error": "In our tests on 74 crystals, 83 quadrupole couplings of various elements lay typically 10% from the measured ones, and within 25% four times in five, though small ones can be far off."}, "notes": ["The gradients are for atoms at rest. Vzz is the tensor's principal value of largest size. A coupling is the size of eQVzz/h, for the isotope's tabulated quadrupole moment Q (Stone, IAEA, INDC(NDS)-0833, 2021). A site's number counts its element's sites in the structure's order.", "Spin–orbit coupling is left out, which can move the gradients at and beside Sb. In our tests it moved some heavy elements' by next to nothing, and Bi's in Bi₂Se₃ by over half.", "In our tests on five metals of lanthanides with 4f in the core, each relaxed in both codes, our DFT code's and VASP's gradients at atoms other than the lanthanide and Pt differed by up to a quarter, and small ones and their asymmetries by more.", "Any hyperfine field from the 4f moments of Tb is left out.", "The remaining notes are on the crystal's structure and ground state.", "Tb is calculated as trivalent, with its 4f electrons held in the core, so their moment and levels are left out. Its PAW file is pslibrary's, regenerated with an added f projector that was set by agreement with VASP.", "The ground state's values with spin–orbit coupling are our DFT code's without it, plus the changes that VASP finds in r²SCAN, since our DFT code can't add it with our PAW files that hold 4f electrons in the core."], "caution": "Some of these results are doubtful; see the notes after them.", "values": {"sites": {"Tb": {"Vzz_1e21_V_per_m2": null}, "Rh1": {"Vzz_1e21_V_per_m2": 0.0}, "Rh2": {"Vzz_1e21_V_per_m2": 0.46, "asymmetry": 0.0}, "Sb": {"Vzz_1e21_V_per_m2": 9.86, "asymmetry": 0.0, "Vzz_axis": "along ⟨100⟩ (towards a neighbouring Rh)", "isotope": "121Sb", "quadrupole_coupling_size_MHz": 129, "highest_NQR_line_MHz": 38.8}}}, "structure": {"cell": {"a": 8.75}, "sites": [["Tb", "8c", 0.25, 0.25, 0.25], ["Rh", "2a", 0, 0, 0], ["Rh", "12d", 0.25, 0, 0.5], ["Sb", "12e", 0.3184, 0, 0]], "relaxed_in": "r²SCAN", "starting_structure": "a calculated one from the Materials Project"}, "ground_state": {"method": "r²SCAN", "program": "our DFT code", "energy_above_hull_meV_per_atom": 0, "magnetic_order_without_4f_moments": "none"}, "notes_on_the_results": {"notes": ["In 10²¹ V/m², Vzz comes out as +24.3 (asymmetry 0.00) at Tb. That isn't given as a value, since the 4f electrons are frozen as a round shell, which leaves out their own gradient.", "Among the atoms of Sb, Vzz lies along 3 different directions.", "By Löwdin's projections, Sb's p orbital along the axis of Vzz holds 1.10 electrons, and the two across it 1.19 each on average. These counts move charge from anions to cations, so they compare only between sites with like neighbours, and to about 0.03 electron. In our tests an imbalance of under 0.2 electron followed the gradient poorly.", "At Rh2, a coarser mesh of k-points may change the gradient by up to a quarter, or by 0.04 × 10²¹ V/m² where it is small."]}, "run_times": {"this_property": ["Our DFT code, r²SCAN single point with electric field gradients (17 atoms, 9×9×9 k-mesh): 12 s on 16 vCPUs (AMD EPYC).", "Our DFT code, r²SCAN single point with electric field gradients (17 atoms, 7×7×7 k-mesh): 23 s on 4 vCPUs (AMD EPYC).", "Our DFT code, r²SCAN single point (17 atoms, 7×7×7 k-mesh): 37 s on 4 vCPUs (AMD EPYC).", "Together these used 7.2 vCPU-minutes."]}}